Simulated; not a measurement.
{"series": "Loss of Cl from BClₙH₃₋ₙ as a radical, in the gas", "what_changes": "the number of Cl ligands, n", "about": "These values are gathered from the members' own records, and the series may have further members that aren't given here. A pair of members is compared in the methods that have both. The methods disagree on it if two put it in opposite orders, each by more than any stated margin, and it's otherwise too close to tell if one is within that margin. Signs are counted likewise. A percentage is null where the mean size is within the margin. Agreement between methods doesn't show that they're right.", "quantities": [{"quantity": "the reaction's enthalpy at 298 K, in kJ/mol", "methods_and_checks": ["Single points, in Gaussian bases, on PBE0-D3(BJ) structures, with shared vibrational and spin–orbit terms. CCSD(T) is in a triple-zeta basis, with MP2's correction to quadruple zeta. A member may never have been made. The check that follows covers only the members that are marked as within it. On 36 measured main-group bond enthalpies (nearly all to H, halogens or alkyls, and none of them to Ga or In), ωB97M-V is off by a mean of 10 kJ/mol (3.1%), and passes the marks that were set beforehand."], "members": [{"member": "BHCl2", "ωB97M-V": 517.1, "PBE0-D3(BJ)": 504.6, "r²SCAN-D4": 498.5, "ωB97M(2)": 511.5, "CCSD(T)": 502.8}, {"member": "BCl3", "ωB97M-V": 503.8, "PBE0-D3(BJ)": 488.6, "r²SCAN-D4": 481.4, "ωB97M(2)": 497.6, "CCSD(T)": 488.1}], "agreement": {"margin": 4.0, "all methods": {"on_each_member's_sign": {"agree": 2, "disagree": 0}, "on_each_pair's_order": {"agree": 1, "disagree": 0}}, "PBE0-D3(BJ) against ωB97M-V": {"on_each_member's_sign": {"agree": 2, "disagree": 0}, "on_each_pair's_order": {"agree": 1, "disagree": 0}, "mean_difference": -13.8, "mean_absolute_difference_as_percent_of_the_mean_size": 2.7, "mean_absolute_difference_in_changes_between_members_as_percent_of_their_mean_size": 20.3}, "r²SCAN-D4 against ωB97M-V": {"on_each_member's_sign": {"agree": 2, "disagree": 0}, "on_each_pair's_order": {"agree": 1, "disagree": 0}, "mean_difference": -20.5, "mean_absolute_difference_as_percent_of_the_mean_size": 4.0, "mean_absolute_difference_in_changes_between_members_as_percent_of_their_mean_size": 28.6}, "ωB97M(2) against ωB97M-V": {"on_each_member's_sign": {"agree": 2, "disagree": 0}, "on_each_pair's_order": {"agree": 1, "disagree": 0}, "mean_difference": -5.9, "mean_absolute_difference_as_percent_of_the_mean_size": 1.2, "mean_absolute_difference_in_changes_between_members_as_percent_of_their_mean_size": 4.5}, "CCSD(T) against ωB97M-V": {"on_each_member's_sign": {"agree": 2, "disagree": 0}, "on_each_pair's_order": {"agree": 1, "disagree": 0}, "mean_difference": -15.0, "mean_absolute_difference_as_percent_of_the_mean_size": 2.9, "mean_absolute_difference_in_changes_between_members_as_percent_of_their_mean_size": 10.5}}}, {"quantity": "the length of the bond that breaks, in Å", "methods_and_checks": ["Relaxed in PBE0-D3(BJ), in the DFT code. On 33 measured gas-phase bond lengths, PBE0-D3(BJ) is off by a mean of 0.009 Å (0.5%), and passes the marks that were set beforehand."], "members": [{"member": "BHCl2", "PBE0-D3(BJ)": 1.734}, {"member": "BCl3", "PBE0-D3(BJ)": 1.737}]}]}